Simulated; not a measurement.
{"formula": "LiTl(SeO4)2", "space_group": "C2/m", "property": "effective masses", "method": {"name": "r²SCAN without spin–orbit coupling or phonons, as the bare bands' conductivity masses, averaged over each edge's carriers at 300 K", "program": "The DFT code and BoltzTraP2 26.3.1", "known_error": "In our tests against HSE06 with spin–orbit coupling, r²SCAN's mean masses were 8% off for the electrons of 12 semiconductors and 13% off for the holes of nine, which were mostly too light."}, "notes": ["A carrier's mass is the harmonic mean over directions.", "The distance to the next band is the least at one k-point, among the states within 0.1 eV of the edge.", "Coordinates of k are in the reciprocal axes of the conventional cell.", "The remaining notes are on the crystal's structure and ground state.", "The gap in r²SCAN is typically 20 to 30% too narrow, by our tests."], "structure": {"cell": {"a": 8.347, "b": 5.599, "c": 6.838, "beta": 91.46}, "sites": [["Li", "2a", 0, 0, 0], ["Tl", "2c", 0, 0, 0.5], ["Se", "4i", 0.3522, 0, 0.244], ["O", "4i", 0.2343, 0, 0.0556], ["O", "4i", 0.2633, 0, 0.4592], ["O", "8j", 0.0289, 0.2601, 0.7557]], "relaxed_in": "r²SCAN", "starting_structure": "a calculated one, made by putting other elements into a structure from the Materials Project or the Crystallography Open Database and relaxing it with the learned potential PET-OMat"}, "values": {"electron_mass_mₑ": 0.56, "electron_masses_by_direction_mₑ": {"along b": 0.39, "at 18° from a": 0.63, "at 18° from the normal to the ab plane": 0.78}, "electron_density_of_states_mass_mₑ": 0.56, "effective_density_of_conduction_states_at_300_K_per_cm3": 1.1e+19, "conduction_bottom_at": "Γ", "distance_to_the_next_conduction_band_eV": 2.9, "hole_mass_mₑ": 2.8, "hole_masses_by_direction_mₑ": {"along b": 1.4, "at 16° from c": 4.6, "at 16° from the normal to the bc plane": 6.2}, "hole_density_of_states_mass_mₑ": 3.9, "effective_density_of_valence_states_at_300_K_per_cm3": 1.9e+20, "valence_top_at": "zone-boundary point k = (1, 0, 0)", "distance_to_the_next_valence_band_eV": 0.2}, "ground_state": {"method": "r²SCAN", "program": "dft", "energy_above_hull_meV_per_atom": 0, "magnetic_order": "none"}, "run_times": {"this_property": ["r²SCAN single point with band energies (12 atoms, 60 k-points, bands at 93 k-points): 22 s on 4 vCPUs (Intel Xeon).", "r²SCAN single point with band energies, 4 runs (12 atoms, 60 k-points): from 6 s (bands at 289 k-points) to 15 s (bands at 320 k-points) on 16 vCPUs, summing to 41 s.", "BoltzTraP2, band interpolation and Boltzmann transport (12 atoms, 5 bands, 601 irreducible k-points): 11 s on 4 vCPUs (AMD EPYC).", "Together these used 13 vCPU-minutes."]}}